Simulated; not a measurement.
{"formula": "La2Ti2SiO9", "space_group": "C2/m", "property": "point defect", "of": {"defect": "Zr on La's site", "site": ["La", "4i", 0.1057, 0, 0.6947]}, "method": {"name": "HSE06 supercell at one k-point, with the atoms held where r²SCAN left them after a search in PBEsol, and corrected for its size", "program": "VASP 6.6.1, with our DFT code for the band gap and the permittivities, and pydefect 0.10.1 for the correction"}, "notes": ["Charges from +1 to −1 were calculated, in a supercell of 84 atoms whose images lie 9.6 Å apart. There, at one mean-value k-point, away from Γ, VASP relaxed eleven defect structures with PBEsol, and then, with r²SCAN, the best at each charge that the defect held. A relaxation stops, often at its first step in the second functional, once it is predicted to gain under 4 meV more in the first or 8 meV in the second, and that gain is counted. One that runs out of steps may have up to 50 meV left. The size correction (after Kumagai and Oba) uses a static permittivity of 26 to 40 by axis. Of two sites it is on the one that is lowest at a charge of +1, by 0.19 eV in PBEsol. Its other charges were started only there, and on another site its levels may differ.", "Only the nearest neighbours are listed, so longer bonds may be left out.", "In such a compound of Ti, HSE06's gap may be too wide as well as too narrow, and the levels' depths err with it.", "The remaining notes are on the crystal's structure and ground state.", "In a wide-gap oxide of Ti, V, Nb, Ta, Mo or W, the gap in r²SCAN is typically 0 to 15% below the measured edge of absorption, by our tests."], "caution": "Some of these results are doubtful; see the notes after them.", "values": {"host_band_gap_eV": 4.25, "stable_charges": null, "transition_levels": [{"charges": "+1/0", "above_valence_band_eV": null, "below_conduction_band_eV": null}]}, "structure": {"cell": {"a": 17.025, "b": 5.744, "c": 7.66, "beta": 111.09}, "sites": [["La", "4i", 0.1057, 0, 0.6947], ["La", "4i", 0.2114, 0, 0.3042], ["Ti", "4g", 0, 0.2412, 0], ["Ti", "4i", 0.4187, 0, 0.5523], ["Si", "4i", 0.3382, 0, 0.0208], ["O", "4h", 0, 0.2783, 0.5], ["O", "4i", 0.0242, 0, 0.1779], ["O", "4i", 0.2451, 0, 0.8695], ["O", "4i", 0.3463, 0, 0.2368], ["O", "4i", 0.4726, 0, 0.814], ["O", "8j", 0.1169, 0.2576, 0.0126], ["O", "8j", 0.1605, 0.2604, 0.4819]], "relaxed_in": "r²SCAN", "starting_structure": "a measured one from the Crystallography Open Database"}, "ground_state": {"method": "r²SCAN", "program": "our DFT code", "energy_above_hull_meV_per_atom": 0, "magnetic_order": "none"}, "notes_on_the_results": {"notes": ["VASP then ran HSE06 on two of the defect's structures and on the perfect cell, with the atoms held. Those are the states that were stable in r²SCAN or might become so, with any other spin that lay lowest in PBEsol but that neither of the two could hold, and the hybrid hasn't tested any other charge. The valence-band top is the perfect cell's highest level, moved by r²SCAN's step from its k-point to the true top, and the gap of 4.3 eV is HSE06's by our DFT code.", "The study in r²SCAN has these doubts. An electron traps itself beside it by 0.66 eV, and in the perfect crystal by 0.62 eV, so the defect hardly binds it, and the energy and levels at a charge of 0 aren't counted. The hybrid ran only on its structures, so a level beside a charge of 0 isn't settled here either.", "As the Fermi level rises through the gap, the defect's charge seems to go from +1 to 0. (+1/0) isn't settled, and came out 3.72 eV above the valence-band top and 0.53 eV below the conduction-band bottom. No negative state was found to be stable in the gap (but no starting structure put a second electron into the first one's distortion).", "Counting from the valence-band top, the study from r²SCAN's energies, in the same gap, has (+1/0) at 3.59 eV. That study's energy at a charge of 0 isn't plain r²SCAN's, whose self-interaction tends to spread a carrier. The trapped electron's energy is taken from its orbital, as calculated in the same structure without that carrier. Not all of that study's levels are settled.", "At a charge of +1, it has 5 O at 2.06 to 2.18 Å, where La had 6 O at 2.27 to 2.72 Å (of which 1 O is now 3.31 Å away), and lies 0.7 Å off the site. At a charge of 0, with one unpaired electron and 86% of the atoms' spin on two Ti, it has 5 O at 2.05 to 2.17 Å, where La had 6 O at 2.27 to 2.72 Å (of which 1 O is now 3.34 Å away), and lies 0.7 Å off the site.", "With self-interaction taken out, the study in r²SCAN traps an electron 0.66 eV from the conduction-band bottom, at a charge of 0. Methods can differ by half an eV or more on such a carrier, even on one structure.", "Where Zr has a partly filled d or f shell, its levels are less sure, since its structures and spins come from semilocal functionals, and a hybrid too can misplace such a shell. At a charge of −1 the extra electrons spread widely from each of the search's usual starting structures that settled in PBEsol, whose conduction band lies too low. So four distorted starting structures were relaxed again at a k-point where that band lies 0.10 eV higher. None gave a settled structure with those electrons localised in the gap. A DX centre isn't ruled out."], "on_the_method": {"known_error": "Twenty donors' levels were 0.13 eV from measured ones on average, but the eight deeper than 0.1 eV were 0.3 off and the worst 1.2."}}, "run_times": {"this_property": ["Our DFT code, r²SCAN single point (28 atoms, 36 k-points): 7 s on 16 vCPUs (AMD EPYC).", "Our DFT code, HSE06 single point with band energies (28 atoms, 16 k-points, bands at 2 k-points): 2.2 min on 16 vCPUs (AMD EPYC).", "Our DFT code, r²SCAN single point with band energies (28 atoms, 60 k-points, bands at 4 k-points): 20 s on 4 vCPUs (AMD EPYC 9R45).", "Our DFT code, r²SCAN DFPT Γ-point phonons, permittivity and Born charges with their ground state (28 atoms, 36 k-points, further k-points of its own for the field's response): 93 s on 16 vCPUs (AMD EPYC).", "pydefect, finite-size charge corrections, 19 runs: 2 to 5 s each on 4 vCPUs, summing to 51 s.", "Its runs, timed or not, include those on the perfect crystal, and the semilocal search for the defect's structures."]}}